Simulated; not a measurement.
{"property": "adsorption energy", "adsorbate": "CO2", "adsorbate_name": "carbon dioxide", "adsorbate_formula": "CO2", "surface": "bare Ta(110)", "series": ["Adsorption of oxidants on bare Ta(110), changing the oxidant", "Adsorption of CO2 on the close-packed faces of bare metals, changing the metal"], "definition": "The energy of the slab with one adsorbate, less those of the relaxed clean slab and the free adsorbate, so that a negative one means binding. It has no zero-point, thermal or spin–orbit term.", "method": "Plane-wave PAW DFT, with a dipole correction and Gaussian smearing of 0.2 eV, extrapolated to none. r²SCAN+rVV10 relaxed the slabs at a cutoff of 570 eV with a shifted 3×3 mesh. rev-vdW-DF2 and vdW-DF2 each relaxed the lowest structure and its references again, with no search of its own (so a looser form may be lower in it) and with the slab scaled to its own lattice, at 510 eV (570 for vdW-DF2). The free adsorbate is in a box, at Γ with 0.01 eV of smearing. The DFT code's cutoffs are the middle of a smooth edge, and its single points have its search for lower electronic states. The slab's runs have no spin.", "slab": "The slab was cut from the bulk crystal, with 4 atomic layers. The lowest 2 are held at the bulk's places. Its cell has 64 Ta, and one adsorbate on one side, which is 0.81 per nm².", "search": "The learned potential PET-MAD with D3 and another learned potential proposed poses from 208 starts and 24 further moves. DFT took a few steps in 12 trials, and went on to relax 6. The search was for the whole molecule, and didn't look for its reactions, whose products may lie much lower. Starts were put in contact, so a barrier may lie between the gas and a structure here.", "known_errors": "Against 16 measured energies of NH₃ and small organic molecules on Cu, Ag, Au and Pt, r²SCAN+rVV10 failed our check. It missed them by 0.22 eV on average (31% of their mean), always binding too strongly, and changes between like cases by 0.22 eV (42%). The other methods' errors in the energies were 11% in rev-vdW-DF2, 34% in vdW-DF2 and 55% in RPBE (4 cases). Against the RPA on its own structures, on Cu, Ru, Mo and TiN, r²SCAN+rVV10 bound molecules more strongly by 0.42 eV on average (44%, in 38 cases), and atoms and radicals by 0.45 eV (12%, in 17). rev-vdW-DF2 did so by 21% and 13%. In 70 random cases, two searches that were at least as thorough as this one differed by over 0.05 eV in five (by up to 1.2 eV, or about 50%), and in a sixth only one of them found a minimum with the molecule whole. So a lower structure is missed in a few per cent or more. In 25 cases, 1.3 to 2 times the area moved the energy by 0.02 eV on average (1%), and 0.19 at most. On ten metallic faces two more held layers moved CO's and O's energies by 0.06 eV on average (2%), and by 0.13 at most.", "adsorption_energy_eV": {"r²SCAN+rVV10": -2.82, "rev-vdW-DF2": -2.33, "vdW-DF2": -1.73}, "agreement": "The 3 functionals agree on the sign. They span 1.09 eV, or 39% of r²SCAN+rVV10's value.", "lower_product_from_another_start": {"about": "So in r²SCAN+rVV10 the whole adsorbate is at best metastable. The barrier to this wasn't calculated and may be high, and other products may lie lower.", "binding": "It is split into CO (bonded to the surface's Ta) and O (bonded to the surface's Ta). Within the adsorbate 1 C–O bond opened.", "energy_from_the_same_zero_eV": {"r²SCAN+rVV10": -5.5, "rev-vdW-DF2": -4.77, "vdW-DF2": -4.2}}, "log10_of_the_desorption_rate_per_s": {"about": "Only an estimate, which takes the binding energy for the barrier. Its prefactor of 1e16 per second is assumed, and could be off by two or three powers of ten. Each 0.1 eV of error in the energy is about another, and r²SCAN+rVV10 mostly binds too strongly, so the true rate is probably higher, and may lie outside the range. A reaction may come first.", "150 °C": {"r²SCAN+rVV10": -18, "range_over_the_functionals": [-18, -5]}, "300 °C": {"r²SCAN+rVV10": -9, "range_over_the_functionals": [-9, 1]}}, "in_r²SCAN+rVV10": {"geometry": {"about": "A bond here is a distance within 0.4 Å of the sum of two covalent radii, or 0.3 Å with H.", "binding": "Its C is bonded to 3 Ta of the surface; 2 of its O are each bonded to 2 Ta of the surface.", "bonds_to_the_surface": {"adsorbate C (which had bonds to 2 O) to surface Ta": {"ang": [2.14, 2.3, 2.35], "bond_index_ICOBI": [0.61, 0.33, 0.23]}, "adsorbate O (which had bonds to 1 C) to surface Ta": {"ang": [2.12, 2.17, 2.21, 2.38], "bond_index_ICOBI": [0.43, 0.36, 0.35, 0.24]}}, "height_of_its_lowest_C_over_the_outermost_Ta_ang": 1.4, "its_most_changed_bonds_free_and_adsorbed_ang": {"C–O": [[1.16, 1.426], [1.16, 1.316]]}, "angles_free_and_adsorbed_deg": {"at its bonded C": [[180.0], [112.0]]}, "largest_move_in_the_slab_but_for_H_ang": {"Ta": 0.11}, "shortest_distance_to_its_periodic_images_ang": 9.36}, "parts_of_the_energy_eV": {"straining_the_slab": 0.24, "straining_the_adsorbate": 5.45, "joining_the_two_in_those_shapes": -8.51}, "rVV10's_term_within_the_whole_eV": -0.28, "bader_charges_e": {"net_on_the_adsorbate's_atoms": -1.86, "at_its_closest_bonds_before_and_after": {"adsorbate C (which had bonds to 2 O)": [2.34, 0.51], "adsorbate O (which had bonds to 1 C)": [-1.17, -1.16], "surface Ta": [-0.13, 0.35]}}, "dipole_of_the_free_adsorbate_debye": 0.0, "work_function_clean_and_covered_eV": [4.98, 4.96], "d_band_centre_of_the_clean_site_from_the_fermi_level_eV": {"Ta": 1.24}, "vibrations": {"about": "Harmonic and unscaled. The slab is fixed. Modes against the surface are rough, and those under 100 cm⁻¹ aren't listed.", "free_per_cm": [2416, 1361, 668, 668], "adsorbed_per_cm": [1210, 779, 664, 438, 349, 344, 266, 189, 176], "change_of_zero_point_energy_on_adsorption_eV": -0.04}, "structure": {"about": "In Å, from the slab's nearest atom, with z along the outward normal.", "cell_ang": [[11.41, 0.0, 0.0], [-3.803, 10.757, 0.0], [0.0, 0.0, 24.0]], "adsorbate": ["O 3.51 -1.52 1.81", "C 2.31 -1.84 1.38", "O 1.42 -0.73 1.40"], "nearest_atoms_of_the_slab": ["Ta 0.00 0.00 0.00", "Ta 1.00 -2.84 0.01", "Ta 2.96 0.00 0.06", "Ta 3.93 -2.79 0.05", "Ta 5.88 -0.04 -0.04", "Ta 1.99 -1.40 -2.26", "Ta 1.95 2.67 -0.04", "Ta 2.02 -5.46 -0.03", "Ta 6.79 -2.79 -0.03", "Ta -1.88 -2.73 -0.04"]}}, "as_the_other_functionals_relaxed_it": {"rev-vdW-DF2": {"lattice_longer_by_percent": 0.2, "bond_from_its_C_to_Ta_ang": 2.16}, "vdW-DF2": {"lattice_longer_by_percent": 2.7, "bond_from_its_C_to_Ta_ang": 2.21}}, "orbital_levels_from_the_vacuum_eV": {"about": "An empty level within 1.2 eV of the vacuum is left out.", "r²SCAN+rVV10": {"free_adsorbate": {"highest_filled": -9.39}}}, "runs_below": "They are those on the slab with its adsorbate, and any that ran out of memory. The references' had like inputs, and are left out with their warnings. The first steps were stopped after six on purpose, which the DFT code can call a failure.", "run_times": ["relaxations with a learned potential, and not DFT (67 atoms): 29 s on one shared H100.", "search for poses with the learned potential PET-MAD-S 1.6.0 and D3 (67 atoms): 382 s on 16 vCPUs (Intel Xeon).", "run in the DFT code that needed more memory, 18 runs: 180 to 2,727 s each on 8 vCPUs (AMD EPYC, Intel Xeon).", "r²SCAN+rVV10 first steps from several poses in the DFT code, 4 runs (67 atoms): 810 to 2,318 s each on 16 vCPUs (AMD EPYC, Intel Xeon).", "r²SCAN+rVV10 relaxation, 5 runs (67 atoms): 288 to 950 s each on 16 vCPUs (AMD EPYC, Intel Xeon).", "r²SCAN+rVV10 forces at displaced structures, for vibrations, in the DFT code (67 atoms): 2,040 s on 16 vCPUs (AMD EPYC).", "r²SCAN+rVV10 single point (67 atoms): 822 s on 16 vCPUs (Intel Xeon).", "r²SCAN+rVV10 single point (67 atoms): 1,007 s on 8 vCPUs (Intel Xeon).", "rev-vdW-DF2 relaxation, 2 runs (67 atoms): 1,053 to 1,115 s each on 8 vCPUs (Intel Xeon).", "rev-vdW-DF2 single point, 2 runs (67 atoms): 216 to 294 s each on 8 vCPUs (AMD EPYC, Intel Xeon).", "vdW-DF2 relaxation, 2 runs (67 atoms): 505 to 965 s each on 16 vCPUs (Intel Xeon).", "vdW-DF2 single point, 2 runs (67 atoms): 297 to 558 s each on 8 vCPUs (Intel Xeon)."]}